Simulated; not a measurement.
{"formula": "KPu(AsO4)2", "space_group": "C2/m", "property": "magnetic ground state among collinear orders", "method": {"name": "r²SCAN", "program": "dft", "known_error": "On compounds of Ce, Yb and the actinides in our tests, it told rightly whether a magnet has a net moment or is an antiferromagnet in 29 of 41, and gave moments to 30 of 43 that have no magnetic order."}, "notes": ["The moments are spins alone, and a site's is that within a sphere whose radius is about 0.4 of its atom's shortest bond.", "A label such as O1 counts that element's sites, in the structure's order.", "The values leave out spin–orbit coupling.", "A partly filled 5f shell has several states in r²SCAN, and a calculation can end in one that is up to 0.1 eV per atom above the lowest, with another gap and another ranking of the magnetic orders. An order of the 5f electrons can distort a crystal far more here than it really does: in our tests it strained a cubic one by 3.5%.", "The moments on plutonium are the spins alone, without the orbital moment, which opposes the spin and is usually as large or larger. The real moments on plutonium, and their order, may be quite different, or they may vanish.", "r²SCAN puts the filled 5f levels of plutonium too high and the empty ones too low, so the real gap may be much wider than r²SCAN's, as it was by 1.5 to 2 eV in our tests of three dioxides."], "caution": "Some of these results are doubtful; see the notes after them.", "structure": {"cell": {"a": 9.526, "b": 5.602, "c": 8.387, "beta": 92.07}, "sites": [["K", "2a", 0, 0, 0], ["Pu", "2c", 0, 0, 0.5], ["As", "4i", 0.3151, 0, 0.2731], ["O", "4i", 0.137, 0, 0.3008], ["O", "4i", 0.3505, 0, 0.0848], ["O", "8j", 0.1237, 0.258, 0.6221]], "relaxed_in": "r²SCAN", "starting_structure": "a calculated one from the Alexandria database"}, "values": {"magnetic_order": "ferromagnetic", "kind_of_order_is_decided_in_this_method": false, "net_moment_μB_per_formula_unit": 3.0, "magnetisation_T": 0.16, "site_moments_μB": {"Pu": 2.79, "O1": -0.05}, "with_spin_orbit": null, "without_it_on_the_same_k_points": null, "list_of_orders": [{"order": "parallel spins", "energy_meV_per_magnetic_atom": 0}, {"order": "spins opposed in none of the Pu–Pu pairs at 5.53 Å and all at 8.39 Å", "energy_meV_per_magnetic_atom": 0.0}, {"order": "spins opposed in half of the Pu–Pu pairs at 5.53 Å and none at 8.39 Å", "energy_meV_per_magnetic_atom": 4.5}, {"order": "spins opposed in all of the Pu–Pu pairs at 5.53 Å and all at 8.39 Å", "energy_meV_per_magnetic_atom": 7.4}]}, "ground_state": {"method": "r²SCAN", "program": "dft", "energy_above_hull_meV_per_atom": 89}, "notes_on_the_results": {"notes": ["By their coarse meshes of k-points, the list's energies can be several meV off.", "The crystal's relaxation began in space group P-3m1 with 12 atoms in the primitive cell, and didn't keep that symmetry.", "The magnetic order is undecided, since the lowest states are too close to rank with confidence. One of them has opposed spins and no net moment, and the values are for another.", "This is the lowest state found from 14 collinear starts. The list's distances and energies, per Pu, are from rougher runs with fewer k-points, on one structure close to the final one. The list leaves out further states, from +7.4 up.", "The states in the list of orders may have different fillings of the f orbitals, and much of their differences in energy may not be a coupling of the spins.", "Parallel spins gain 277 meV per Pu by a distortion that changes the crystal's symmetry, to which an opposed order led. Much of that gain may come from another filling of the f orbitals, and not from the atoms' moves."]}}